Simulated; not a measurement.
{"material": "amorphous Y₂O₃", "defect": "La in place of Y", "method": "These results are calculated by density functional theory, in the hybrid HSE06 unless a key names another functional. The film is modelled by 6 periodic cells, with no surface, which were chosen from 12 for a low energy and a wide gap. First the learned potential PET-MAD-S 1.6 quenched them from the melt at about 600 K/ps, with springs to keep hot anions from pairing. r²SCAN then aged each by keeping whichever of over 100 local disturbances lowered it, and r²SCAN+rVV10 relaxed it to zero stress. Plain r²SCAN then relaxed its atoms once more. Each site is a random Y atom of a cell. The film only relaxes about the defect, and isn't melted or annealed with it, so an impurity that was there during growth may be bonded otherwise. Our plane-wave PAW DFT code relaxed each charge at fixed volume and spin, first in r²SCAN (500 eV) from distorted starts and from the neighbouring charges' structures, and then in HSE06 (450 eV) from the best of those, at the k-point (¼, ¼, ¼), with Γ too for the band edges. Spin–orbit coupling and zero-point motion are left out. Charged cells have Kumagai and Oba's correction, and vertical levels that of Gake et al., both in our own code, with the film's dielectric constants from perturbation theory in r²SCAN, at Γ in one to three of its cells.", "known_error": "In our tests, mostly on vacancies, H and main-group guests in oxides and nitrides, a site's thermodynamic level in HSE06 moved by 0.05 eV in VASP at the same structures (root mean square), by 0.2 in a cell four times as large, and by 0.2 with 60% more starts, which moved a mean of six sites by 0.1. Most hardly moved, and a few by 1 eV or more. Those starts moved HSE06's vertical levels by 0.4 eV, and formation energies in both HSE06 and r²SCAN by 0.2, apart from two sites in Si₃N₄. Where we compared them, HSE06's gaps of such cells lay from about 1.5 eV under measured ones (SiO₂ and AlN) to about 1 over (Nb₂O₅), so whether a level near an edge is in a real film's gap isn't settled.", "check_against_measurements": "In HSE06, eleven vertical levels in amorphous oxides were 0.9 eV from measured absorption, photoemission and detrapping energies (root mean square), which misses our bar of 0.6, though an absorption also has the attraction that these leave out. The error in a change was 1.2 eV, against 2.1 for predicting none. HSE06's thermodynamic levels in two silicate glasses failed against redox potentials in melts: under 80% of pairs were in order, and changes were worse than predicting none. A melt compensates each charge and these cells don't, and the errors follow the defect's charge, by about 1 eV for each unit.", "definitions": "A level is the Fermi level at which two relaxed charges are equal in energy, whatever barrier lies between them. A vertical level keeps the atoms of its first charge, and has no attraction between electron and hole. Each method's edges are its own highest filled and lowest empty levels of the same cell with nothing added. They can be tail states, and they and the film's own traps can lie on the miscoordinated atoms that a fast quench leaves. U is the level at which a charge gains an electron less that at which it loses one. It is given only at sites where every carrier is on or beside the defect, and the spin on the La changes in both steps with no bond between anions made or broken, so its mean needn't be the difference of the mean levels. A carrier counts as spread if under about half of it lies in a sphere of 15 atoms' volume. So small a cell can't hold a shallow, hydrogen-like state. A state with no unpaired electron is spin-restricted. Each method has its own state of each charge, which is the lowest that it found, except that one with a spread carrier has to be 0.7 eV lower to count, and one with a carrier trapped elsewhere 0.5 eV. Charges that weren't tried can be lower, as the film itself can trap further carriers. A bond is any contact within 0.45 Å of the covalent radii's sum that no third atom bridges at over 80°. Formation energies have the Fermi level at the method's own valence edge, and exchange atoms with double hcp La and hcp Y. They leave out what the glass itself gained, where undoing the defect shows a gain. If the La held all the change, its formal valence would be the charge plus 3. An atom's spin or share is that in its Voronoi cell.", "charges_tried": ["+1", "0", "−1"], "site": "4 of 6", "place_angstrom": [10.52, 1.73, 1.11], "bonds_of_the_Y_that_was_there_in_r2scan": "O at 2.21, O at 2.27, O at 2.28, O at 2.29, O at 2.50, O at 2.61 Å", "the_host_cells_atoms_by_number_of_bonds_in_r2scan": {"O": {"3": 7, "4": 48, "5": 8}, "Y": {"5": 6, "6": 29, "7": 7}}, "structure_before_relaxing_made_from_the_r2scan_host": {"lattice_angstrom": [[11.594, -0.158, -0.03], [-0.158, 11.712, -0.091], [-0.03, -0.091, 11.628]], "positions_angstrom": {"O1": [4.39, 6.68, 3.9], "O2": [10.88, 5.79, 2.07], "O3": [1.93, 5.05, 7.48], "O4": [9.68, 0.1, 11.37], "O5": [0.72, 8.98, 9.62], "O6": [5.37, 1.79, 9.56], "O7": [0.29, 10.9, 3.52], "O8": [0.18, 8.76, 1.19], "O9": [7.73, 2.77, 11.01], "O10": [10.01, 2.57, 5.03], "O11": [1.14, 5.57, 4.32], "O12": [6.66, 1.87, 1.87], "O13": [0.48, 2.6, 2.66], "O14": [7.68, 0.02, 6.76], "O15": [8.54, 6.79, 9.41], "O16": [3.58, 3.66, 2.06], "O17": [2.38, 5.71, 10.26], "O18": [1.54, 11.53, 9.18], "O19": [6.56, 8.72, 9.88], "O20": [8.72, 8.84, 0.97], "O21": [1.76, 1.7, 5.58], "O22": [1.97, 10.77, 6.44], "O23": [4.76, 10.24, 6.23], "O24": [10.82, 11.15, 5.95], "O25": [6.28, 10.77, 0.53], "O26": [9.21, 3.2, 2.23], "O27": [9.63, 9.56, 9.36], "O28": [0.84, 0.33, 0.73], "O29": [6.23, 0.5, 4.26], "O30": [7.48, 0.05, 9.66], "O31": [5.68, 4.64, 11.5], "O32": [7.42, 6.74, 3.65], "O33": [5.56, 7.8, 0.81], "O34": [5.82, 6.02, 9.13], "O35": [4.19, 10.88, 9.27], "O36": [10.77, 8.25, 3.87], "O37": [3.43, 8.11, 9.63], "O38": [5.31, 9.52, 3.33], "O39": [3.22, 0.29, 3.03], "O40": [2.27, 8.83, 3.68], "O41": [8.28, 9.53, 3.79], "O42": [7.39, 3.72, 4.83], "O43": [11.19, 6.35, 10.61], "O44": [7.76, 6.03, 6.47], "O45": [10.81, 8.04, 6.69], "O46": [4.17, 4.03, 8.59], "O47": [10.67, 3.0, 10.52], "O48": [2.32, 2.97, 11.19], "O49": [10.62, 0.36, 8.65], "O50": [9.75, 0.49, 2.88], "O51": [7.94, 8.93, 6.53], "O52": [10.19, 5.5, 5.2], "O53": [8.29, 3.45, 8.44], "O54": [8.42, 5.64, 0.22], "O55": [2.51, 6.45, 1.53], "O56": [10.79, 5.18, 8.13], "O57": [5.07, 7.06, 6.66], "O58": [4.27, 4.22, 5.29], "O59": [1.73, 2.42, 8.47], "O60": [4.15, 0.89, 0.37], "O61": [2.11, 7.94, 6.68], "O62": [3.02, 9.3, 0.65], "O63": [4.23, 1.31, 7.05], "Y64": [3.68, 6.21, 8.37], "Y65": [5.33, 0.02, 2.38], "Y66": [9.11, 1.6, 9.6], "Y67": [3.55, 0.23, 5.35], "Y68": [3.92, 8.02, 2.21], "Y69": [0.77, 7.26, 2.89], "Y70": [1.0, 4.16, 9.49], "Y71": [9.22, 10.59, 7.34], "Y72": [4.72, 9.48, 10.86], "Y73": [3.13, 3.23, 6.86], "Y74": [3.54, 4.79, 0.21], "Y75": [6.14, 3.82, 9.36], "Y76": [6.92, 7.51, 7.88], "Y77": [3.85, 8.34, 5.41], "Y78": [7.03, 8.42, 2.4], "Y79": [6.1, 5.54, 5.08], "Y80": [0.47, 6.19, 6.41], "Y81": [2.49, 9.68, 8.36], "Y82": [11.37, 10.82, 10.29], "Y83": [9.99, 10.01, 2.58], "Y84": [6.73, 6.69, 10.93], "Y85": [9.45, 4.77, 9.9], "Y86": [1.67, 7.62, 11.09], "Y87": [0.85, 0.73, 7.45], "Y88": [3.23, 1.34, 9.87], "Y89": [10.04, 7.06, 0.66], "Y90": [11.47, 1.03, 4.34], "Y91": [8.06, 10.09, 10.83], "Y92": [10.78, 4.19, 3.5], "Y93": [8.01, 1.88, 3.8], "Y94": [0.48, 9.55, 5.36], "Y95": [1.67, 10.49, 1.93], "Y96": [2.44, 1.93, 1.51], "Y97": [6.29, 1.05, 11.37], "Y98": [8.94, 4.13, 6.38], "Y99": [6.71, 10.37, 5.14], "Y100": [7.39, 3.91, 1.21], "Y101": [3.11, 4.91, 3.69], "Y102": [10.52, 7.62, 8.84], "Y103": [9.03, 7.47, 5.1], "Y104": [5.82, 0.15, 8.03], "La105": [10.52, 1.73, 1.11]}}, "gap_in_hse06_ev": 5.15, "gap_in_r2scan_ev": 4.18, "levels": [{"charges": "+1/0", "above_valence_edge_in_hse06_ev": 0.86, "below_conduction_edge_in_hse06_ev": 4.3, "above_valence_edge_in_r2scan_ev": 0.18, "notes_on_hse06": ["Here a carrier lies mainly on the film's atoms beyond the defect's first neighbours at charge +1, in a trap that the film has anyway or that the defect made."]}, {"charges": "0/−1", "above_valence_edge_in_hse06_ev": 4.91, "below_conduction_edge_in_hse06_ev": 0.24, "above_valence_edge_in_r2scan_ev": 4.1}], "states_in_hse06": [{"charge": "+1", "unpaired_electrons": 1, "carriers": "some trapped elsewhere in the film", "lowest_of_the_charges_tried_at_fermi_levels": "below 0.86 eV", "formation_energy_in_r2scan_ev": -0.07, "correction_included_in_hse06_ev": 0.16, "bonds_of_the_added_La": "O at 2.31, O at 2.39, O at 2.41, O at 2.48, O at 2.60, O at 2.63 Å", "atoms_with_most_spin": [{"atom": "O46", "spin": 0.65, "from_the_added_atom_angstrom": 7.4, "bonds": "Y at 2.16, Y at 2.27, Y at 2.30 Å"}, {"atom": "O34", "spin": 0.3, "from_the_added_atom_angstrom": 7.3, "bonds": "Y at 2.19, Y at 2.28, Y at 2.31, Y at 2.35 Å"}], "other_minima": [{"uncorrected_energy_over_this_in_hse06_ev": 0.09, "unpaired_electrons": 1}, {"uncorrected_energy_over_this_in_hse06_ev": 0.6, "unpaired_electrons": 1, "carriers": "on or beside the defect"}], "unpaired_electrons_tried_in_either_method": [1], "starts": {"HSE06": 5, "r²SCAN": 12}, "largest_force_ev_per_angstrom": 0.013, "relaxed_positions_of_atoms_that_moved_over_0.15_angstrom": {"O46": [4.44, 4.26, 8.39], "O59": [1.93, 2.38, 8.51], "O61": [2.26, 7.83, 6.83], "O63": [4.39, 1.35, 6.87], "Y64": [3.56, 6.35, 8.27], "Y75": [6.26, 3.74, 9.42], "Y88": [3.15, 1.21, 10.06]}}, {"charge": "0", "unpaired_electrons": 0, "lowest_of_the_charges_tried_at_fermi_levels": "above 0.86 eV and below 4.91 eV", "formation_energy_in_r2scan_ev": 0.11, "bonds_of_the_added_La": "O at 2.30, O at 2.39, O at 2.41, O at 2.49, O at 2.60, O at 2.65 Å", "unpaired_electrons_tried_in_either_method": [0], "starts": {"HSE06": 2, "r²SCAN": 12}, "largest_force_ev_per_angstrom": 0.035, "relaxed_positions_of_atoms_that_moved_over_0.15_angstrom": {"O46": [4.27, 4.11, 8.4], "O47": [10.69, 3.02, 10.36], "O63": [4.33, 1.31, 6.9], "Y88": [3.18, 1.25, 9.99], "La105": [10.54, 1.85, 1.0]}}, {"charge": "−1", "unpaired_electrons": 1, "carriers": "on or beside the defect", "lowest_of_the_charges_tried_at_fermi_levels": "above 4.91 eV", "formation_energy_in_r2scan_ev": 4.21, "correction_included_in_hse06_ev": 0.0, "bonds_of_the_added_La": "O at 2.42, O at 2.42, O at 2.43, O at 2.44, O at 2.69, O at 2.93 Å", "atoms_with_most_spin": [{"atom": "Y66", "spin": 0.34, "from_the_added_atom_angstrom": 3.5, "bonds": "O at 2.16, O at 2.26, O at 2.28, O at 2.31, O at 2.31 Å"}, {"atom": "La105", "spin": 0.2}], "other_minima": [{"uncorrected_energy_over_this_in_hse06_ev": -0.19, "unpaired_electrons": 1, "carriers": "some trapped elsewhere in the film"}, {"uncorrected_energy_over_this_in_hse06_ev": -0.1, "unpaired_electrons": 1, "carriers": "some trapped elsewhere in the film"}], "unpaired_electrons_tried_in_either_method": [1], "starts": {"HSE06": 3, "r²SCAN": 13}, "largest_force_ev_per_angstrom": 0.038, "relaxed_positions_of_atoms_that_moved_over_0.15_angstrom": {"O4": [9.99, -0.83, 12.13], "O20": [8.48, 8.53, 0.92], "O28": [1.08, 0.36, 0.59], "O46": [4.33, 4.13, 8.33], "O47": [10.72, 3.08, 10.26], "O50": [9.6, 0.5, 3.08], "O53": [8.21, 3.58, 8.43], "O59": [1.87, 2.33, 8.51], "O61": [2.27, 7.77, 6.84], "O63": [4.33, 1.28, 6.88], "Y66": [9.11, 1.7, 9.43], "Y78": [6.94, 8.28, 2.47], "Y83": [9.85, 10.06, 2.48], "Y88": [3.18, 1.21, 10.04], "La105": [10.41, 1.57, 1.07]}}]}